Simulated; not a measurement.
{"film": "amorphous In–Ga–Zn oxide (In:Ga:Zn = 3:1:2)", "defect": "one added H", "method": "Plane-wave PAW DFT in VASP 6.6.1, with the potentials In_d, Ga_d_GW, Zn, O and H, at 450 eV, in a periodic amorphous cell of about 72 metal atoms, made self-consistent at the one k-point (¼, ¼, ¼). Each run begins with a rough one in PBEsol, which in a charged cell gives a BRMIX warning, as it starts from neutral atoms. Every run is a single point at a structure that r²SCAN relaxed in our DFT code, in a cell that a learned potential had quenched. A defect's structure is a minimum from a search about one site. It needn't be the lowest there, nor its charge the stable one. The cell has one defect for about 100 O, and a uniform background cancels any charge. Its O are matched to the perfect film's by the least movement, which also names any vacant site, and a distance from the defect is from the nearest of that site and its H. r²SCAN and LAK are meta-GGAs, and HSE06 is a screened hybrid. A shift is a core electron's binding energy, as XPS sees it, less its element's mean in the perfect cell. An initial-state shift has no hole, and is that of the depth of r²SCAN's 1s level, for the metals too. A shift with the hole comes from the cost in total energy of taking an electron from one atom's O 1s, In 3d, Ga 2p or Zn 2p shell and out of the cell, while the valence electrons relax, without spin, and the atoms and the other core electrons are held. That cost less the 1s level's depth is set against its mean over eight O, or two atoms of that metal, drawn at random from the perfect cell, and the difference is added to the initial-state shift. A defect's cell is aligned with the perfect one on the levels of the half of the atoms that lie furthest from the defect. The atoms described are any hydroxyl's O, the nearest metal to any H on metal and, where electrons are trapped, the nearby metal or pair of metals whose spheres gain most s electrons in r²SCAN. Beside an H, those must also match the metals that hold the electrons in our DFT code. If that leaves no O or no metal, the most changed one is added, which is that within 4 Å whose 1s level the defect moves most, up or down. In, Ga and Zn count as bonded to O within 2.65, 2.35 and 2.5 Å, and to H within 2.45, 2.2 and 2.25, and H to O within 1.3.", "film's_making": "The film is modelled by 7 cubic, periodic and stoichiometric cells of 168 atoms, with no surface and no hydrogen of their own. A learned potential cooled each from a melt, at 10 K/ps from 1,900 to 700 K, at no pressure. 1 more of this film's cells was dropped for beginning to crystallise. r²SCAN relaxed the cells to zero pressure, though a cube keeps a shear stress of about 1 GPa, and aged them: it put a vacancy (neutral, and +2) or a proton at each O, or a hydride beside each metal atom, relaxed, undid that and relaxed again, and kept any form that was over 0.04 eV lower with no O–O or metal–metal bond. A wider search can still find lower ones. A sputtered or ALD film isn't made so, and its structure may differ.", "known_errors": "An initial-state shift can have the wrong sign beside a defect: in our first 450 or so defects, r²SCAN's hole added 0.4 to 1.0 eV at a hydroxyl, and took 0.3 to 1.0 eV from a metal with trapped electrons, 0.2 ± 0.1 from a hydride's metal and 0.1 ± 0.2 from an O beside a vacancy. Beside a charged defect that was alone, with no free carriers, the shifts would be roughly 0.2 eV higher for each positive charge and lower for each negative one, which can be 100% of them, and that isn't added. The few drawn atoms leave the zero of the shifts with a hole unsure by about 0.04 eV, or 8% of a shift of 0.5 eV. In five defects' cells, a cutoff of 600 eV or four k-points moved r²SCAN's shifts by at most 0.01 eV, or 2% of their mean size. Between gases, such shifts were within about 5% of those of PySCF with all electrons, though each metal had only two or three gases. No larger cell was tried, and no second code has repeated a film.", "lab_check": "Against hydroxyls' measured O 1s shifts in eight crystalline hydroxides and oxyhydroxides, r²SCAN's were 14% (0.16 eV) off on average, mostly too small, which passes our bar of 25%. LAK's and HSE06's were 12% off. In amorphous InGaZnO₄, ZnGa₂O₄ and ZnAl₂O₄, seven separations of O 1s from a metal's line, less the same in that metal's own oxide, were 92% (0.23 eV) off in r²SCAN, which misses that bar, though the sources themselves scatter by 0.1 to 0.3 eV. The shifts of metal–metal bonds in GaSe and InSe had the right sign and were 33% too small, but are too few for a test. No shift at a vacancy or a hydride was checked.", "series": "XPS shifts: added H atoms in amorphous In–Ga–Zn oxide (In:Ga:Zn = 3:1:2)", "cell": {"name": "cell 7, site 76", "atoms_with_no_defect": "In36 Ga12 Zn24 O96", "side_Å": 12.89, "film's_density_g/cm³": 6.19}, "charge": "−1", "hydrogen_is": "a hydroxyl", "atoms_within_4_Å_of_the_defect_or_described_below,_by_their_numbers_in_this_cell,_xyz_in_Å": "H 168: 0.00 0.00 0.00; O 139: -0.24 0.84 -0.42; O 129: -0.88 -1.59 1.41; Zn 64: -1.87 1.42 0.35; Zn 68: 1.22 1.64 -1.46; O 144: 1.70 -1.94 0.08; Ga 45: -0.08 -2.87 0.29; O 152: 1.25 0.04 -2.73; O 76: -3.13 -0.15 0.23; O 122: 2.73 0.66 1.42; O 92: -0.35 -2.69 -1.60; Ga 46: 2.51 -1.18 1.53; In 11: -0.61 -1.12 -3.00; O 117: 0.15 1.04 3.09; Ga 36: -2.69 -1.30 1.58; In 31: -0.44 -0.96 3.46; O 83: -1.36 3.03 1.55; O 156: 1.42 3.44 -0.68; O 102: 1.51 -1.68 3.04; Zn 65: 1.92 1.71 2.81; Zn 67: 0.21 3.91 0.78; In 1: -3.48 -0.62 -2.22", "about_this_form": ["In r²SCAN this form's highest filled level lies over the conduction edge or within 0.3 eV of it, so in a larger cell the band may take its electrons.", "Its H is bonded as at charge +1, and metals nearby trap the two further electrons. Except in Ga-rich films with no In, such forms nearly always lie over their site's form at +1 in HSE06, even with the Fermi level at the conduction edge.", "The film doesn't go back once this defect is undone, so its changes include a lasting rearrangement."], "atoms": [{"line": "O 1s of atom 139", "is": "a hydroxyl's O", "neighbours_(and_how_many_O_each_metal_has)": "Zn at 1.89 Å (4 O), Zn at 1.97 Å (5 O); H at 0.968 Å", "from_the_defect_Å": 0.97, "in_the_perfect_film": "Zn at 1.89 Å (4 O), Zn at 1.97 Å (4 O), In at 2.35 Å (6 O), In at 2.40 Å (6 O)", "moved_from_there_Å": 1.33, "initial-state_shift_in_r²SCAN_eV": 0.23, "of_which_the_change_from_the_perfect_film_eV": 0.5, "shift_with_the_hole_eV": {"r²SCAN": 1.2, "LAK": 1.32, "HSE06": 1.16}}, {"line": "In 3d of atom 1", "is": "a metal with a share of the trapped electrons", "neighbours": "O at 2.12, 2.23, 2.33, 2.47 and 2.53 Å; nearest metal In at 3.02 Å", "from_the_defect_Å": 4.18, "in_the_perfect_film": "O at 2.06, 2.07, 2.17, 2.21, 2.50 and 2.57 Å; nearest metal Zn at 3.20 Å", "moved_from_there_Å": 0.34, "s_electrons_gained_in_r²SCAN": 0.13, "initial-state_shift_in_r²SCAN_eV": -0.02, "of_which_the_change_from_the_perfect_film_eV": -0.03, "shift_with_the_hole_eV": {"r²SCAN": -0.75, "LAK": -0.76, "HSE06": -0.84}}, {"line": "In 3d of atom 11", "is": "a metal with a share of the trapped electrons", "neighbours": "O at 2.11, 2.20, 2.21 and 2.27 Å; nearest metal In at 3.02 Å", "from_the_defect_Å": 3.26, "in_the_perfect_film": "O at 2.13, 2.17, 2.18, 2.20, 2.31 and 2.40 Å; nearest metal Zn at 3.16 Å", "moved_from_there_Å": 0.26, "s_electrons_gained_in_r²SCAN": 0.11, "initial-state_shift_in_r²SCAN_eV": 0.19, "of_which_the_change_from_the_perfect_film_eV": 0.12, "shift_with_the_hole_eV": {"r²SCAN": -0.44, "LAK": -0.49, "HSE06": -0.5}}], "other_atoms_within_4_Å": {"columns": "the atom (and its neighbours), its distance from the defect in Å, its initial-state shift in r²SCAN, and the change in that from the perfect film, in eV", "rows": ["O 129 (InGa2) 2.30 -0.24 -0.35", "Zn 64 (4 O) 2.37 0.13 -0.12", "Zn 68 (5 O, was 4 O) 2.51 -0.41 -0.56", "O 144 (InGa2) 2.58 -0.32 -0.44", "Ga 45 (5 O, was 4 O) 2.88 -0.66 -0.46", "O 152 (In3Zn) 3.00 -0.24 -0.38", "O 76 (In2GaZn) 3.14 -0.13 -0.23", "O 122 (InGaZn) 3.15 0.03 -0.10", "O 92 (InGaZn2, was In2GaZn) 3.15 -0.52 -0.07", "Ga 46 (4 O) 3.17 -0.07 -0.08", "O 117 (InGaZn) 3.26 -0.47 0.02", "Ga 36 (4 O) 3.38 -0.18 -0.18", "In 31 (6 O) 3.62 -0.55 -0.08", "O 83 (InGaZn2) 3.67 0.38 -0.21", "O 156 (In2Zn2) 3.78 -0.27 -0.32", "O 102 (In2Ga) 3.79 -0.09 -0.06", "Zn 65 (4 O) 3.81 -0.09 -0.01", "Zn 67 (4 O) 3.99 0.36 -0.06"]}, "initial-state_shifts_in_r²SCAN_of_the_cell's_95_O_other_than_a_hydroxyl's": {"mean_change_from_the_perfect_film_of_the_10_within_4_Å_eV": -0.21, "greatest_eV": {"here": 0.89, "at_the_same_sites_in_the_perfect_film": 0.93}, "number_over_+0.8_eV": {"here": 2, "at_the_same_sites_in_the_perfect_film": 1}}, "rough_addition_to_the_shifts_beside_the_defect_if_it_were_alone,_with_no_background_or_free_carriers,_as_a_point_charge_in_the_film's_calculated_static_permittivity_eV": -0.19, "mean_seconds_for_one_hole_on_16_vCPUs,_with_the_last_two_starting_from_r²SCAN's_orbitals": {"the start in PBEsol": 231, "r²SCAN": 420, "LAK": 562, "HSE06": 2690}, "run_times": ["r²SCAN ground state, with core levels and field gradients, in VASP, 2 runs (168 to 169 atoms): 721 to 795 s each on 16 vCPUs (AMD EPYC).", "single points with a core hole in r²SCAN, then LAK, then HSE06, in VASP, 3 runs (169 atoms): 2,789 to 4,503 s each on 16 vCPUs (AMD EPYC).", "LAK ground state, with core levels and field gradients, in VASP (169 atoms): 1,123 s on 16 vCPUs (Intel Xeon).", "HSE06 ground state, with core levels and field gradients, in VASP (169 atoms): 2,277 s on 16 vCPUs (AMD EPYC)."]}